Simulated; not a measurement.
{"material": "amorphous Ge₆₂Nb₂₆Hf₁₂ oxide", "family": "optical oxide films and glasses", "design": {"base": "Ge", "second": "Nb", "second_percent": 26, "third": "Hf", "third_percent": 12, "fourth": null, "fourth_percent": 0}, "nominal_atomic_percent": {"Ge": 19.81, "Hf": 3.83, "Nb": 8.31, "O": 68.05}, "method": "One cell of this glass, which learned potentials quenched from the melt and DFT then relaxed. One cell's values scatter about the glass's. Springs kept the hot anions from pairing. So fast a quench leaves more disorder than a real glass has, and the composition may really crystallise or unmix. VASP then calculated the cells in r²SCAN+rVV10 at one k-point, without spin. A cell counts as relaxed if no force is over 0.15 eV/Å. A learned potential proposes how the ions follow a strain or a field, and directions in which it slides are pinned. That can leave one cell's modulus a fifth too high. The moduli are Voigt's averages, an upper bound. Neighbours are counted within 1.32 times the cation's usual distance to its three nearest anions, and their means are over the cations. The mean bond length averages each kind of bond's median. The formation energy is from the elements' crystals and molecules, whose runs had their own cutoff and k-meshes, with no correction. The electrons' responses are plain r²SCAN's. The spectrum is of independent electrons on a finer mesh, with the empty bands raised by HSE06's shift. Tauc's line is fitted where α is 30,000 to 200,000 per cm, and no gap is given where it ends well below the cells' lowest transitions. The index is at 633 nm, from ε∞ in a finite field, with that spectrum's dispersion.", "check_against_measurements": {"summary": "Against measurements on dense films and bulk glasses of oxides and oxynitrides, this method's mean error, and its root-mean-square error in a change, were: density 1% low and 5% (45 cases); Young's modulus 18% low and 21% (29 cases); index 1% high and 3% (34 cases); dielectric constant κ 3% low and 37% (76 cases); Tauc gap 13% low and 23% (31 cases, and 1 with no value). Over amorphous materials of all sorts, they were 1% high and 2% for 50 bond lengths, and 1% high and 13% for 53 coordination numbers. No formation energy or thermal conductivity was compared.", "properties": {"density": {"bar": "met", "least_change_taken_as_resolved": "12%"}, "Young's modulus": {"bar": "missed, with an error in a change of 21% (23% among films), against a bar of 11% and 64% for predicting no change", "least_change_taken_as_resolved": "26%"}, "refractive index": {"bar": "missed, with an error in a change of 4.1% among films, against a bar of 3.5% and 19% for predicting no change", "least_change_taken_as_resolved": "7%"}, "dielectric constant κ": {"bar": "missed, with an error in a change of 37% (45% among films), against a bar of 15% and 90% for predicting no change", "least_change_taken_as_resolved": "57%"}, "Tauc gap": {"bar": "missed, with an error in a change of 23%, against a bar of 9% and 39% for predicting no change", "least_change_taken_as_resolved": "26%"}, "mean bond length": {"bar": "missed, with an error in a change of 2.7% among films, against a bar of 2% and 22% for predicting no change", "least_change_taken_as_resolved": "4%"}, "mean coordination number": {"bar": "missed, with an error in a change of 13% (15% among films), against a bar of 10% and 69% for predicting no change", "least_change_taken_as_resolved": "17%"}}}, "atoms_in_the_cell": {"Ge": 19, "Hf": 4, "Nb": 8, "O": 66}, "density_g_per_cm3": 4.853, "youngs_modulus_gpa": 87.75, "mean_coordination": 5.0, "mean_bond_length_angstrom": 1.875, "formation_energy_ev_per_atom": -2.28, "static_dielectric_constant": 12.829, "refractive_index": 1.901, "tauc_gap_ev": 4.768, "bulk_modulus_gpa": 60.708, "shear_modulus_gpa": 34.847, "electronic_dielectric_constant": 3.493, "hse06_gap_between_levels_at_gamma_ev": 4.731, "failures": [], "structure_from_the_learned_potential": {"cubic_cell_side_angstrom": 11.037, "positions_angstrom": {"Ge": [[4.287, 4.744, 8.504], [4.399, 2.376, 6.598], [10.74, 0.647, 7.208], [10.702, 6.235, 5.431], [5.12, 4.787, 4.5], [10.418, 5.971, 8.898], [10.629, 0.211, 2.118], [3.27, 6.848, 2.843], [7.654, 6.449, 4.711], [3.024, 8.871, 7.557], [1.372, 0.882, 10.779], [0.977, 3.093, 8.629], [1.708, 1.231, 5.26], [0.29, 8.689, 7.863], [0.484, 6.234, 0.852], [3.926, 10.367, 0.08], [4.027, 0.087, 3.404], [2.048, 5.82, 7.029], [10.164, 8.257, 2.718]], "Hf": [[6.383, 9.393, 8.973], [3.97, 7.021, 10.998], [7.191, 11.031, 0.919], [1.386, 9.092, 4.677]], "Nb": [[7.533, 0.881, 6.464], [8.58, 4.872, 1.585], [7.129, 6.39, 9.581], [9.371, 10.765, 9.833], [8.757, 2.917, 9.372], [6.582, 2.26, 3.0], [6.842, 9.481, 3.655], [9.664, 2.727, 4.487]], "O": [[2.947, 8.926, 5.844], [5.583, 10.56, 10.551], [10.438, 3.833, 8.76], [1.067, 1.733, 7.52], [7.548, 10.855, 8.102], [1.205, 2.538, 10.261], [7.735, 2.304, 4.877], [7.412, 7.778, 8.377], [0.039, 7.3, 3.877], [0.063, 5.793, 7.279], [3.807, 5.883, 4.168], [2.05, 7.369, 8.005], [4.894, 1.588, 3.648], [4.638, 6.882, 1.773], [7.545, 10.508, 5.355], [0.2, 8.247, 6.158], [5.743, 1.291, 6.471], [10.577, 7.709, 1.109], [6.597, 7.822, 4.543], [3.176, 8.821, 10.886], [9.529, 1.485, 6.2], [7.611, 2.747, 8.046], [0.671, 2.541, 4.857], [8.47, 3.3, 2.742], [4.418, 3.012, 8.22], [2.966, 0.494, 10.247], [3.665, 5.34, 10.011], [7.34, 0.383, 2.945], [5.822, 4.041, 3.074], [6.398, 1.885, 1.219], [8.658, 8.809, 3.237], [5.036, 9.944, 4.137], [4.233, 3.611, 5.414], [0.114, 9.765, 2.965], [0.564, 5.775, 10.214], [4.583, 9.242, 8.146], [0.184, 10.705, 10.316], [10.445, 5.03, 1.568], [0.642, 10.919, 5.803], [2.158, 6.274, 1.414], [8.351, 3.688, 0.02], [3.176, 1.223, 6.178], [10.144, 10.136, 7.922], [1.027, 0.956, 1.459], [6.533, 5.29, 5.41], [2.089, 4.279, 8.014], [8.246, 1.181, 10.397], [9.338, 10.768, 1.041], [9.018, 6.773, 5.739], [2.541, 8.331, 3.247], [10.034, 4.518, 4.846], [7.681, 6.126, 0.408], [3.905, 10.967, 1.695], [1.473, 5.919, 5.367], [8.756, 5.459, 9.057], [6.454, 9.379, 1.836], [3.862, 5.761, 7.12], [5.678, 7.639, 10.198], [9.905, 1.351, 8.75], [8.209, 5.994, 3.092], [10.356, 7.776, 8.98], [6.019, 5.137, 8.848], [10.042, 1.285, 3.32], [7.988, 9.589, 10.374], [1.656, 9.791, 8.204], [2.337, 0.076, 3.978]]}}, "structure_relaxed_by_dft": {"cubic_cell_side_angstrom": 11.003, "positions_angstrom": {"Ge": [[4.267, 4.707, 8.489], [4.369, 2.341, 6.58], [10.705, 0.625, 7.196], [10.683, 6.226, 5.405], [5.109, 4.787, 4.542], [10.376, 5.878, 8.837], [10.588, 0.224, 2.119], [3.296, 6.855, 2.843], [7.639, 6.424, 4.727], [3.009, 8.885, 7.532], [1.367, 0.909, 10.749], [1.017, 3.083, 8.572], [1.679, 1.233, 5.235], [0.27, 8.637, 7.851], [0.504, 6.202, 0.835], [3.91, 10.338, 0.059], [3.988, 0.079, 3.392], [2.089, 5.827, 6.971], [10.115, 8.222, 2.67]], "Hf": [[6.38, 9.347, 8.939], [3.934, 6.99, 10.968], [7.146, 0.005, 0.932], [1.357, 9.064, 4.648]], "Nb": [[7.513, 0.881, 6.449], [8.587, 4.849, 1.595], [7.114, 6.358, 9.577], [9.309, 10.754, 9.813], [8.729, 2.948, 9.307], [6.545, 2.252, 3.017], [6.807, 9.444, 3.656], [9.625, 2.726, 4.483]], "O": [[2.922, 8.932, 5.816], [5.571, 10.53, 10.504], [10.434, 3.821, 8.66], [1.083, 1.713, 7.472], [7.546, 10.818, 8.1], [1.225, 2.57, 10.22], [7.677, 2.304, 4.883], [7.424, 7.732, 8.361], [0.029, 7.276, 3.837], [0.103, 5.78, 7.226], [3.825, 5.911, 4.188], [2.063, 7.361, 7.982], [4.855, 1.587, 3.651], [4.663, 6.872, 1.767], [7.538, 10.46, 5.351], [0.186, 8.222, 6.129], [5.716, 1.255, 6.462], [10.553, 7.682, 1.06], [6.557, 7.784, 4.554], [3.146, 8.795, 10.828], [9.499, 1.498, 6.192], [7.584, 2.715, 7.986], [0.673, 2.567, 4.818], [8.467, 3.27, 2.756], [4.409, 2.964, 8.211], [2.956, 0.512, 10.193], [3.622, 5.309, 9.986], [7.303, 0.382, 2.956], [5.81, 4.043, 3.107], [6.368, 1.899, 1.227], [8.61, 8.777, 3.196], [5.01, 9.92, 4.152], [4.189, 3.599, 5.415], [0.109, 9.725, 2.926], [0.551, 5.69, 10.174], [4.574, 9.26, 8.115], [0.164, 10.706, 10.292], [10.455, 5.016, 1.618], [0.607, 10.879, 5.764], [2.182, 6.268, 1.399], [8.392, 3.675, 0.047], [3.168, 1.175, 6.125], [10.081, 10.087, 7.91], [0.995, 1.023, 1.462], [6.536, 5.251, 5.454], [2.13, 4.259, 7.935], [8.202, 1.211, 10.353], [9.281, 10.758, 1.046], [9.002, 6.768, 5.747], [2.548, 8.339, 3.218], [9.997, 4.519, 4.851], [7.743, 6.137, 0.407], [3.879, 10.938, 1.678], [1.502, 5.936, 5.31], [8.699, 5.337, 8.975], [6.388, 9.359, 1.837], [3.908, 5.76, 7.101], [5.65, 7.594, 10.159], [9.889, 1.377, 8.73], [8.189, 5.967, 3.102], [10.3, 7.691, 8.95], [6.0, 5.075, 8.896], [9.988, 1.241, 3.367], [7.953, 9.55, 10.359], [1.618, 9.779, 8.184], [2.288, 0.079, 3.936]]}}, "run_times": ["melt and quench on the learned potential PET-MAD-S 1.6 (with VASP's single points, to correct its pressure), 6 runs (97 to 100 atoms): 9,484 to 16,472 s each on 4 vCPUs (AMD EPYC).", "r²SCAN+rVV10 relaxation in VASP, 6 runs (97 to 100 atoms): 429 to 3,405 s each on 16 vCPUs (AMD EPYC, Intel Xeon).", "r²SCAN response to a field in VASP, 4 runs (97 to 100 atoms): 1,697 to 5,860 s each on 16 vCPUs (AMD EPYC, Intel Xeon).", "r²SCAN response to a field in VASP (again, by damped steps, as the Born charges had missed their sum rule), 2 runs (97 to 100 atoms): 2,999 to 5,361 s each on 16 vCPUs (AMD EPYC, Intel Xeon).", "r²SCAN+rVV10 force constants in VASP, 4 runs (97 to 100 atoms): 1,325 to 2,080 s each on 16 vCPUs (AMD EPYC, Intel Xeon).", "r²SCAN+rVV10 elastic constants in VASP, 5 runs (97 to 100 atoms): 2,374 to 3,619 s each on 16 vCPUs (AMD EPYC, Intel Xeon).", "HSE06 levels in VASP, 4 runs (97 to 100 atoms): 285 to 504 s each on 16 vCPUs (AMD EPYC, Intel Xeon).", "r²SCAN optical spectrum in VASP, 4 runs (97 to 100 atoms): 633 to 1,777 s each on 16 vCPUs (AMD EPYC).", "r²SCAN+rVV10 elastic constants in VASP, with no result: 2,130 s on 16 vCPUs (AMD EPYC)."]}